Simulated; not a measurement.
{"material": "amorphous Si₀.₉B₀.₁O₁.₄₂N₀.₃₅ on GaN", "family": "amorphous insulators on GaN and silicon carbide", "design": {"channel": "GaN", "host": "Si", "guest": "B", "share": 0.1, "nitrogen": 0.2}, "what": "one periodic stack of amorphous Si₀.₉B₀.₁O₁.₄₂N₀.₃₅ and GaN(0001), with two interfaces", "formula": "Ga120B5H18N139O76Si44", "method": "Quenched from the melt with the learned potential PET-MAD, and partly relaxed in r²SCAN with the channel's inner planes held. The barriers use this stack's line-up, HSE06 edges for the channel, and dielectric-dependent PBE0 edges for the vibrating glass. The channel is two mirrored halves, whose backs are capped with hydrogen and face each other across a gap.", "check_against_measurements": {"summary": "Barriers for holes were compared with 18 photoemission values from three groups, mostly of simple oxides on GaN. A change of insulator within one group's values was 0.63 eV off, against 1.03 eV for predicting no change, but among the metal oxides alone it was hardly better than predicting no change. Barriers for electrons failed the same check (1.6 eV off, no better than no change), and oxynitrides, the interface's own dipole and the other properties are unchecked.", "properties": {"barrier for holes": {"bar": "missed, with an error in a change of 0.63 eV, where 0.5 was allowed and predicting no change gives 1.03", "least_change_taken_as_resolved": "0.65 eV"}}, "failed": {"barrier for electrons": "an error in a change of 1.63 eV, against a bar of 0.50 and 1.60 for predicting no change"}}, "known_limit": "Against 12 measured cases on GaN and SiC, ten of this method's conduction edges were within about 0.8 eV, as often high as low. MgO's was about 3 eV too low, and that of an oxide of Al and Ti 1.5 eV too high. So a change in the barrier for electrons between insulators was no better than predicting none.", "caveats": ["By our own rule, a cell is partly crystallised if its cations' strongest Bragg peak is over half a perfect crystal's. Glassy ones have 0.15 to 0.4 of it, and some lie between.", "The hybrid's gaps of these glasses can miss those of real films by about 2 eV either way. Silica's is 9.9 eV against a measured 8.9 (Afanas'ev and Stesmans, 2000), and MgO's barriers on GaN are 2.3 eV for holes and 0.1 for electrons, against a measured 1.2 and 2.8 (Supardan and colleagues, 2019)."], "against_photoemission": "This very pair wasn't compared. In the check's SiO₂ on GaN, the barrier for holes is within 0.1 eV of the median of 2 series of measurements (whose values span 1.2 eV). Nitrogen moves the valence edge, and this design may miss by another amount.", "quench_ps": 13.8, "partly_crystallised": false, "strongest_bragg_peak_of_the_cations": 0.184, "barriers_ev": {"electrons": null, "holes": null}, "r2scan_gap_at_one_k_point_ev": 0.112, "largest_force_left_ev_angstrom": 0.029, "structure_from_learned_potential": {"lattice_angstrom": [[9.567, 5.524, 0.0], [-9.567, 5.524, 0.0], [0.0, 0.0, 49.034]], "sites_fractional": [["Ga", 0.0102, 0.5034, 0.5716], ["Ga", 0.172, 0.8357, 0.5738], ["Ga", 0.0078, 0.0019, 0.5736], ["Ga", 0.1766, 0.335, 0.5724], ["Ga", 0.3373, 0.6741, 0.5732], ["Ga", 0.3393, 0.1645, 0.5707], ["Ga", 0.5046, 0.4999, 0.5705], ["Ga", 0.6678, 0.83, 0.572], ["Ga", 0.5118, 0.002, 0.5745], ["Ga", 0.6656, 0.3292, 0.5674], ["Ga", 0.8344, 0.6744, 0.5713], ["Ga", 0.8429, 0.1705, 0.572], ["N", 0.1699, 0.6701, 0.5589], ["N", 0.3424, 0.9988, 0.5591], ["N", 0.1711, 0.1698, 0.5588], ["N", 0.3363, 0.5046, 0.5603], ["N", 0.5045, 0.8349, 0.5592], ["N", 0.5024, 0.3323, 0.5573], ["N", 0.6685, 0.6654, 0.5569], ["N", 0.8387, 0.0003, 0.5608], ["N", 0.6741, 0.1677, 0.5581], ["N", 0.8366, 0.5009, 0.56], ["N", 0.0046, 0.8343, 0.5594], ["N", 0.0122, 0.3378, 0.5597], ["Ga", 0.1677, 0.6682, 0.5194], ["Ga", 0.335, 0.9993, 0.5197], ["Ga", 0.1667, 0.167, 0.5192], ["Ga", 0.3332, 0.501, 0.5196], ["Ga", 0.5005, 0.8339, 0.5196], ["Ga", 0.4993, 0.333, 0.518], ["Ga", 0.6669, 0.6667, 0.5183], ["Ga", 0.8342, 0.9995, 0.52], ["Ga", 0.6666, 0.1649, 0.5187], ["Ga", 0.8343, 0.5011, 0.519], ["Ga", 0.0014, 0.8339, 0.5196], ["Ga", 0.0018, 0.3339, 0.5193], ["N", 0.0, 0.5, 0.5062], ["N", 0.1667, 0.8333, 0.5062], ["N", 0.0, 0.0, 0.5062], ["N", 0.1667, 0.3333, 0.5062], ["N", 0.3333, 0.6667, 0.5062], ["N", 0.3333, 0.1667, 0.5062], ["N", 0.5, 0.5, 0.5062], ["N", 0.6667, 0.8333, 0.5062], ["N", 0.5, 0.0, 0.5062], ["N", 0.6667, 0.3333, 0.5062], ["N", 0.8333, 0.6667, 0.5062], ["N", 0.8333, 0.1667, 0.5062], ["Ga", 0.0, 0.5, 0.4663], ["Ga", 0.1667, 0.8333, 0.4663], ["Ga", 0.0, 0.0, 0.4663], ["Ga", 0.1667, 0.3333, 0.4663], ["Ga", 0.3333, 0.6667, 0.4663], ["Ga", 0.3333, 0.1667, 0.4663], ["Ga", 0.5, 0.5, 0.4663], ["Ga", 0.6667, 0.8333, 0.4663], ["Ga", 0.5, 0.0, 0.4663], ["Ga", 0.6667, 0.3333, 0.4663], ["Ga", 0.8333, 0.6667, 0.4663], ["Ga", 0.8333, 0.1667, 0.4663], ["N", 0.1667, 0.6667, 0.4532], ["N", 0.3333, 1.0, 0.4532], ["N", 0.1667, 0.1667, 0.4532], ["N", 0.3333, 0.5, 0.4532], ["N", 0.5, 0.8333, 0.4532], ["N", 0.5, 0.3333, 0.4532], ["N", 0.6667, 0.6667, 0.4532], ["N", 0.8333, 1.0, 0.4532], ["N", 0.6667, 0.1667, 0.4532], ["N", 0.8333, 0.5, 0.4532], ["N", 0.0, 0.8333, 0.4532], ["N", 1.0, 0.3333, 0.4532], ["Ga", 0.1667, 0.6667, 0.4133], ["Ga", 0.3333, 1.0, 0.4133], ["Ga", 0.1667, 0.1667, 0.4133], ["Ga", 0.3333, 0.5, 0.4133], ["Ga", 0.5, 0.8333, 0.4133], ["Ga", 0.5, 0.3333, 0.4133], ["Ga", 0.6667, 0.6667, 0.4133], ["Ga", 0.8333, 1.0, 0.4133], ["Ga", 0.6667, 0.1667, 0.4133], ["Ga", 0.8333, 0.5, 0.4133], ["Ga", 0.0, 0.8333, 0.4133], ["Ga", 1.0, 0.3333, 0.4133], ["N", 0.0, 0.5, 0.4003], ["N", 0.1667, 0.8333, 0.4003], ["N", 0.0, 0.0, 0.4003], ["N", 0.1667, 0.3333, 0.4003], ["N", 0.3333, 0.6667, 0.4003], ["N", 0.3333, 0.1667, 0.4003], ["N", 0.5, 0.5, 0.4003], ["N", 0.6667, 0.8333, 0.4003], ["N", 0.5, 0.0, 0.4003], ["N", 0.6667, 0.3333, 0.4003], ["N", 0.8333, 0.6667, 0.4003], ["N", 0.8333, 0.1667, 0.4003], ["Ga", 0.0, 0.5, 0.3603], ["Ga", 0.1667, 0.8333, 0.3603], ["Ga", 0.0, 0.0, 0.3603], ["Ga", 0.1667, 0.3333, 0.3603], ["Ga", 0.3333, 0.6667, 0.3603], ["Ga", 0.3333, 0.1667, 0.3603], ["Ga", 0.5, 0.5, 0.3603], ["Ga", 0.6667, 0.8333, 0.3603], ["Ga", 0.5, 0.0, 0.3603], ["Ga", 0.6667, 0.3333, 0.3603], ["Ga", 0.8333, 0.6667, 0.3603], ["Ga", 0.8333, 0.1667, 0.3603], ["N", 0.1667, 0.6667, 0.3473], ["N", 0.3333, 1.0, 0.3473], ["N", 0.1667, 0.1667, 0.3473], ["N", 0.3333, 0.5, 0.3473], ["N", 0.5, 0.8333, 0.3473], ["N", 0.5, 0.3333, 0.3473], ["N", 0.6667, 0.6667, 0.3473], ["N", 0.8333, 1.0, 0.3473], ["N", 0.6667, 0.1667, 0.3473], ["N", 0.8333, 0.5, 0.3473], ["N", 0.0, 0.8333, 0.3473], ["N", 1.0, 0.3333, 0.3473], ["H", 0.3333, 1.0, 0.3265], ["H", 0.1667, 0.1667, 0.3265], ["H", 0.3333, 0.5, 0.3265], ["H", 0.5, 0.8333, 0.3265], ["H", 0.6667, 0.6667, 0.3265], ["H", 0.6667, 0.1667, 0.3265], ["H", 0.8333, 0.5, 0.3265], ["H", 0.0, 0.8333, 0.3265], ["H", 1.0, 0.3333, 0.3265], ["Ga", 0.9958, 0.4995, 0.0062], ["Ga", 0.1695, 0.8327, 0.9975], ["Ga", 0.0057, 0.018, 0.0], ["Ga", 0.169, 0.3255, 0.9982], ["Ga", 0.3273, 0.6565, 0.0003], ["Ga", 0.3284, 0.158, 0.9997], ["Ga", 0.4774, 0.482, 0.0001], ["Ga", 0.6621, 0.827, 0.0064], ["Ga", 0.4985, 0.9952, 0.0015], ["Ga", 0.6581, 0.3358, 0.9995], ["Ga", 0.8391, 0.6674, 0.9986], ["Ga", 0.8301, 0.1664, 0.9983], ["N", 0.1633, 0.6652, 0.0134], ["N", 0.3334, 0.9946, 0.0134], ["N", 0.1706, 0.1678, 0.0147], ["N", 0.3246, 0.4976, 0.0159], ["N", 0.496, 0.8276, 0.014], ["N", 0.4902, 0.3261, 0.0137], ["N", 0.6607, 0.656, 0.0094], ["N", 0.8294, 0.998, 0.0123], ["N", 0.6624, 0.1687, 0.0125], ["N", 0.8281, 0.498, 0.0138], ["N", 0.0038, 0.8438, 0.0108], ["N", 0.9986, 0.3319, 0.0115], ["Ga", 0.1678, 0.6681, 0.0535], ["Ga", 0.333, 0.9996, 0.0529], ["Ga", 0.1682, 0.1676, 0.0537], ["Ga", 0.3319, 0.4996, 0.0541], ["Ga", 0.4977, 0.8326, 0.0541], ["Ga", 0.4981, 0.3315, 0.0531], ["Ga", 0.6658, 0.663, 0.053], ["Ga", 0.8349, 0.0016, 0.0535], ["Ga", 0.666, 0.1675, 0.0526], ["Ga", 0.8314, 0.4991, 0.0538], ["Ga", 0.0022, 0.8359, 0.0519], ["Ga", 0.0009, 0.3322, 0.0529], ["N", 0.0, 0.5, 0.066], ["N", 0.1667, 0.8333, 0.066], ["N", 0.0, 0.0, 0.066], ["N", 0.1667, 0.3333, 0.066], ["N", 0.3333, 0.6667, 0.066], ["N", 0.3333, 0.1667, 0.066], ["N", 0.5, 0.5, 0.066], ["N", 0.6667, 0.8333, 0.066], ["N", 0.5, 0.0, 0.066], ["N", 0.6667, 0.3333, 0.066], ["N", 0.8333, 0.6667, 0.066], ["N", 0.8333, 0.1667, 0.066], ["Ga", 0.0, 0.5, 0.1059], ["Ga", 0.1667, 0.8333, 0.1059], ["Ga", 0.0, 0.0, 0.1059], ["Ga", 0.1667, 0.3333, 0.1059], ["Ga", 0.3333, 0.6667, 0.1059], ["Ga", 0.3333, 0.1667, 0.1059], ["Ga", 0.5, 0.5, 0.1059], ["Ga", 0.6667, 0.8333, 0.1059], ["Ga", 0.5, 0.0, 0.1059], ["Ga", 0.6667, 0.3333, 0.1059], ["Ga", 0.8333, 0.6667, 0.1059], ["Ga", 0.8333, 0.1667, 0.1059], ["N", 0.1667, 0.6667, 0.119], ["N", 0.3333, 1.0, 0.119], ["N", 0.1667, 0.1667, 0.119], ["N", 0.3333, 0.5, 0.119], ["N", 0.5, 0.8333, 0.119], ["N", 0.5, 0.3333, 0.119], ["N", 0.6667, 0.6667, 0.119], ["N", 0.8333, 1.0, 0.119], ["N", 0.6667, 0.1667, 0.119], ["N", 0.8333, 0.5, 0.119], ["N", 0.0, 0.8333, 0.119], ["N", 1.0, 0.3333, 0.119], ["Ga", 0.1667, 0.6667, 0.1589], ["Ga", 0.3333, 1.0, 0.1589], ["Ga", 0.1667, 0.1667, 0.1589], ["Ga", 0.3333, 0.5, 0.1589], ["Ga", 0.5, 0.8333, 0.1589], ["Ga", 0.5, 0.3333, 0.1589], ["Ga", 0.6667, 0.6667, 0.1589], ["Ga", 0.8333, 1.0, 0.1589], ["Ga", 0.6667, 0.1667, 0.1589], ["Ga", 0.8333, 0.5, 0.1589], ["Ga", 0.0, 0.8333, 0.1589], ["Ga", 1.0, 0.3333, 0.1589], ["N", 0.0, 0.5, 0.172], ["N", 0.1667, 0.8333, 0.172], ["N", 0.0, 0.0, 0.172], ["N", 0.1667, 0.3333, 0.172], ["N", 0.3333, 0.6667, 0.172], ["N", 0.3333, 0.1667, 0.172], ["N", 0.5, 0.5, 0.172], ["N", 0.6667, 0.8333, 0.172], ["N", 0.5, 0.0, 0.172], ["N", 0.6667, 0.3333, 0.172], ["N", 0.8333, 0.6667, 0.172], ["N", 0.8333, 0.1667, 0.172], ["Ga", 0.0, 0.5, 0.2119], ["Ga", 0.1667, 0.8333, 0.2119], ["Ga", 0.0, 0.0, 0.2119], ["Ga", 0.1667, 0.3333, 0.2119], ["Ga", 0.3333, 0.6667, 0.2119], ["Ga", 0.3333, 0.1667, 0.2119], ["Ga", 0.5, 0.5, 0.2119], ["Ga", 0.6667, 0.8333, 0.2119], ["Ga", 0.5, 0.0, 0.2119], ["Ga", 0.6667, 0.3333, 0.2119], ["Ga", 0.8333, 0.6667, 0.2119], ["Ga", 0.8333, 0.1667, 0.2119], ["N", 0.1667, 0.6667, 0.2249], ["N", 0.3333, 1.0, 0.2249], ["N", 0.1667, 0.1667, 0.2249], ["N", 0.3333, 0.5, 0.2249], ["N", 0.5, 0.8333, 0.2249], ["N", 0.5, 0.3333, 0.2249], ["N", 0.6667, 0.6667, 0.2249], ["N", 0.8333, 1.0, 0.2249], ["N", 0.6667, 0.1667, 0.2249], ["N", 0.8333, 0.5, 0.2249], ["N", 0.0, 0.8333, 0.2249], ["N", 1.0, 0.3333, 0.2249], ["H", 0.3333, 1.0, 0.2457], ["H", 0.1667, 0.1667, 0.2457], ["H", 0.3333, 0.5, 0.2457], ["H", 0.5, 0.8333, 0.2457], ["H", 0.6667, 0.6667, 0.2457], ["H", 0.6667, 0.1667, 0.2457], ["H", 0.8333, 0.5, 0.2457], ["H", 0.0, 0.8333, 0.2457], ["H", 1.0, 0.3333, 0.2457], ["O", 0.4486, 0.5323, 0.9264], ["O", 0.1474, 0.1584, 0.9259], ["Si", 0.4501, 0.1904, 0.8908], ["O", 0.0303, 0.8031, 0.6966], ["O", 0.5885, 0.9317, 0.7288], ["O", 0.7939, 0.9063, 0.8907], ["B", 0.2131, 0.3779, 0.7645], ["O", 0.4008, 0.5182, 0.8334], ["N", 0.5478, 0.3534, 0.9088], ["B", 0.9168, 0.4799, 0.9131], ["O", 0.0347, 0.01, 0.8387], ["O", 0.1449, 0.4502, 0.6468], ["Si", 0.7616, 0.2697, 0.681], ["O", 0.3647, 0.4103, 0.8812], ["O", 0.7665, 0.1393, 0.9639], ["O", 0.2161, 0.1235, 0.7968], ["O", 0.6913, 0.3668, 0.6857], ["Si", 0.3442, 0.8735, 0.888], ["O", 0.2311, 0.6724, 0.8197], ["O", 0.8794, 0.8298, 0.7337], ["O", 0.2154, 0.021, 0.7473], ["Si", 0.9827, 0.8471, 0.8419], ["O", 0.3201, 0.0978, 0.9113], ["N", 0.8113, 0.1404, 0.7606], ["Si", 0.875, 0.7702, 0.7036], ["Si", 0.6427, 0.6335, 0.6204], ["O", 0.4, 0.3201, 0.6547], ["Si", 0.5856, 0.3399, 0.8306], ["O", 0.8216, 0.8472, 0.6829], ["Si", 0.1371, 0.7459, 0.7002], ["O", 0.6369, 0.6204, 0.8867], ["O", 0.9545, 0.4114, 0.8946], ["N", 0.4639, 0.0433, 0.8797], ["O", 0.9215, 0.1583, 0.9175], ["O", 0.1568, 0.4545, 0.7544], ["Si", 0.0916, 0.4872, 0.6747], ["Si", 0.3516, 0.7963, 0.9497], ["N", 0.6842, 0.1619, 0.6543], ["Si", 0.2476, 0.1619, 0.7647], ["Si", 0.016, 0.4531, 0.8635], ["O", 0.803, 0.6662, 0.7755], ["O", 0.321, 0.4398, 0.7831], ["Si", 0.4851, 0.1004, 0.8465], ["O", 0.2264, 0.3362, 0.6174], ["O", 0.556, 0.7267, 0.6966], ["O", 0.631, 0.6495, 0.6529], ["O", 0.1769, 0.4783, 0.7009], ["O", 0.1154, 0.83, 0.8321], ["Si", 0.6421, 0.3383, 0.9354], ["Si", 0.3053, 0.0343, 0.7193], ["Si", 0.5645, 0.9825, 0.6456], ["O", 0.5914, 0.6162, 0.8005], ["N", 0.1893, 0.5019, 0.8591], ["O", 0.0297, 0.1755, 0.9708], ["N", 0.4622, 0.2423, 0.8567], ["O", 0.3189, 0.7056, 0.6094], ["O", 0.2306, 0.8128, 0.9638], ["Si", 0.8319, 0.5049, 0.6107], ["Si", 0.4431, 0.4761, 0.8049], ["O", 0.338, 0.3987, 0.9711], ["O", 0.6536, 0.9075, 0.6554], ["O", 0.2804, 0.8915, 0.7064], ["Si", 0.1129, 0.1419, 0.8185], ["N", 0.6391, 0.2163, 0.8307], ["O", 0.4068, 0.2797, 0.7554], ["Si", 0.9541, 0.7346, 0.9369], ["Si", 0.8468, 0.0748, 0.788], ["O", 0.9232, 0.6665, 0.9668], ["N", 0.5068, 0.4801, 0.6087], ["O", 0.6281, 0.3898, 0.9655], ["N", 0.203, 0.874, 0.6123], ["Si", 0.7898, 0.0497, 0.897], ["O", 0.8458, 0.7648, 0.8236], ["O", 0.8651, 0.2234, 0.6082], ["O", 0.5011, 0.9403, 0.9627], ["N", 0.7659, 0.1186, 0.8697], ["O", 0.0079, 0.1646, 0.7994], ["O", 0.926, 0.38, 0.6763], ["Si", 0.5335, 0.764, 0.7272], ["Si", 0.054, 0.2194, 0.9374], ["Si", 0.3039, 0.8189, 0.6271], ["Si", 0.7769, 0.1874, 0.8395], ["O", 0.6523, 0.7707, 0.6069], ["O", 0.5673, 0.4289, 0.7158], ["Si", 0.7417, 0.6292, 0.8067], ["O", 0.4759, 0.1359, 0.726], ["O", 0.1655, 0.2447, 0.7552], ["O", 0.8078, 0.4016, 0.9302], ["Si", 0.2072, 0.0593, 0.9352], ["N", 0.3266, 0.7763, 0.8601], ["O", 0.118, 0.6461, 0.7265], ["O", 0.6214, 0.7276, 0.7486], ["N", 0.7944, 0.6303, 0.6107], ["N", 0.9848, 0.6311, 0.9145], ["Si", 0.7181, 0.194, 0.6204], ["O", 0.0216, 0.6032, 0.8608], ["O", 0.7229, 0.4961, 0.825], ["O", 0.3665, 0.8164, 0.9172], ["N", 0.9286, 0.7777, 0.8741], ["O", 0.1862, 0.8513, 0.8885], ["Si", 0.3214, 0.4954, 0.9472], ["O", 0.1248, 0.6503, 0.6736], ["Si", 0.1957, 0.0218, 0.6218], ["O", 0.1518, 0.2525, 0.6639], ["O", 0.7463, 0.1818, 0.7085], ["O", 0.8155, 0.734, 0.9254], ["Si", 0.2059, 0.5633, 0.7296], ["O", 0.9846, 0.5297, 0.6089], ["Si", 0.6356, 0.066, 0.9441], ["O", 0.5768, 0.1688, 0.9363], ["Si", 0.2602, 0.8247, 0.8318], ["O", 0.3695, 0.6766, 0.7339], ["B", 0.1689, 0.3428, 0.643], ["O", 0.9208, 0.3439, 0.8403], ["O", 0.2013, 0.046, 0.6549], ["Si", 0.7796, 0.786, 0.7603], ["N", 0.3979, 0.8917, 0.654], ["O", 0.7061, 0.3398, 0.6104], ["B", 0.6828, 0.4678, 0.6999], ["Si", 0.7144, 0.0865, 0.7346], ["O", 0.8204, 0.9169, 0.7805], ["O", 0.7831, 0.6027, 0.7], ["Si", 0.7896, 0.7602, 0.8935], ["O", 0.1919, 0.2681, 0.84], ["Si", 0.6634, 0.7857, 0.6711], ["O", 0.4778, 0.3494, 0.8086], ["O", 0.0772, 0.8985, 0.9363], ["N", 0.5842, 0.0355, 0.6105], ["N", 0.3064, 0.177, 0.7028], ["Si", 0.5043, 0.4819, 0.9002], ["Si", 0.0343, 0.7145, 0.8839], ["B", 0.2567, 0.6426, 0.8468], ["O", 0.765, 0.0802, 0.815], ["O", 0.1568, 0.3927, 0.9376], ["Si", 0.4524, 0.2738, 0.7242], ["N", 0.3394, 0.1719, 0.6086], ["O", 0.6575, 0.9905, 0.9188], ["O", 0.3823, 0.9822, 0.8243], ["N", 0.3463, 0.6487, 0.9616], ["Si", 0.2814, 0.4175, 0.8545], ["Si", 0.2624, 0.1955, 0.6706], ["O", 0.2759, 0.0968, 0.9651], ["O", 0.0511, 0.0041, 0.6095], ["Si", 0.3814, 0.3295, 0.6219]]}, "structure_after_r2scan": {"lattice_angstrom": [[9.567, 5.524, 0.0], [-9.567, 5.524, 0.0], [0.0, 0.0, 49.034]], "sites_fractional": [["Ga", 0.0092, 0.5043, 0.5716], ["Ga", 0.1727, 0.8372, 0.5743], ["Ga", 0.0089, 0.0027, 0.5739], ["Ga", 0.1768, 0.3357, 0.5729], ["Ga", 0.3376, 0.6751, 0.5733], ["Ga", 0.3404, 0.1657, 0.571], ["Ga", 0.5054, 0.501, 0.5708], ["Ga", 0.6686, 0.8308, 0.5722], ["Ga", 0.5128, 0.0029, 0.5747], ["Ga", 0.6676, 0.3316, 0.5678], ["Ga", 0.8351, 0.6732, 0.5716], ["Ga", 0.8433, 0.1713, 0.5721], ["N", 0.17, 0.6711, 0.5591], ["N", 0.343, 0.9998, 0.5592], ["N", 0.1718, 0.1709, 0.5589], ["N", 0.3369, 0.5055, 0.5604], ["N", 0.5054, 0.8355, 0.5593], ["N", 0.5038, 0.3336, 0.5574], ["N", 0.67, 0.666, 0.5571], ["N", 0.8396, 0.0013, 0.5608], ["N", 0.6752, 0.1696, 0.5582], ["N", 0.8375, 0.5019, 0.5592], ["N", 0.005, 0.8347, 0.5596], ["N", 0.0125, 0.3391, 0.5598], ["Ga", 0.1676, 0.6684, 0.5196], ["Ga", 0.335, 0.9993, 0.5199], ["Ga", 0.1668, 0.1672, 0.5194], ["Ga", 0.3331, 0.5011, 0.5198], ["Ga", 0.5006, 0.834, 0.5198], ["Ga", 0.4996, 0.333, 0.5183], ["Ga", 0.6672, 0.6668, 0.5185], ["Ga", 0.8344, 0.9996, 0.5202], ["Ga", 0.6666, 0.1653, 0.5189], ["Ga", 0.8343, 0.5013, 0.5189], ["Ga", 0.0014, 0.8338, 0.5198], ["Ga", 0.0021, 0.3342, 0.5195], ["N", 0.0, 0.5, 0.5062], ["N", 0.1667, 0.8333, 0.5062], ["N", 0.0, 0.0, 0.5062], ["N", 0.1667, 0.3333, 0.5062], ["N", 0.3333, 0.6667, 0.5062], ["N", 0.3333, 0.1667, 0.5062], ["N", 0.5, 0.5, 0.5062], ["N", 0.6667, 0.8333, 0.5062], ["N", 0.5, 0.0, 0.5062], ["N", 0.6667, 0.3333, 0.5062], ["N", 0.8333, 0.6667, 0.5062], ["N", 0.8333, 0.1667, 0.5062], ["Ga", 0.0, 0.5, 0.4663], ["Ga", 0.1667, 0.8333, 0.4663], ["Ga", 0.0, 0.0, 0.4663], ["Ga", 0.1667, 0.3333, 0.4663], ["Ga", 0.3333, 0.6667, 0.4663], ["Ga", 0.3333, 0.1667, 0.4663], ["Ga", 0.5, 0.5, 0.4663], ["Ga", 0.6667, 0.8333, 0.4663], ["Ga", 0.5, 0.0, 0.4663], ["Ga", 0.6667, 0.3333, 0.4663], ["Ga", 0.8333, 0.6667, 0.4663], ["Ga", 0.8333, 0.1667, 0.4663], ["N", 0.1667, 0.6667, 0.4532], ["N", 0.3333, 1.0, 0.4532], ["N", 0.1667, 0.1667, 0.4532], ["N", 0.3333, 0.5, 0.4532], ["N", 0.5, 0.8333, 0.4532], ["N", 0.5, 0.3333, 0.4532], ["N", 0.6667, 0.6667, 0.4532], ["N", 0.8333, 1.0, 0.4532], ["N", 0.6667, 0.1667, 0.4532], ["N", 0.8333, 0.5, 0.4532], ["N", 0.0, 0.8333, 0.4532], ["N", 1.0, 0.3333, 0.4532], ["Ga", 0.1667, 0.6667, 0.4133], ["Ga", 0.3333, 1.0, 0.4133], ["Ga", 0.1667, 0.1667, 0.4133], ["Ga", 0.3333, 0.5, 0.4133], ["Ga", 0.5, 0.8333, 0.4133], ["Ga", 0.5, 0.3333, 0.4133], ["Ga", 0.6667, 0.6667, 0.4133], ["Ga", 0.8333, 1.0, 0.4133], ["Ga", 0.6667, 0.1667, 0.4133], ["Ga", 0.8333, 0.5, 0.4133], ["Ga", 0.0, 0.8333, 0.4133], ["Ga", 1.0, 0.3333, 0.4133], ["N", 0.0, 0.5, 0.4003], ["N", 0.1667, 0.8333, 0.4003], ["N", 0.0, 0.0, 0.4003], ["N", 0.1667, 0.3333, 0.4003], ["N", 0.3333, 0.6667, 0.4003], ["N", 0.3333, 0.1667, 0.4003], ["N", 0.5, 0.5, 0.4003], ["N", 0.6667, 0.8333, 0.4003], ["N", 0.5, 0.0, 0.4003], ["N", 0.6667, 0.3333, 0.4003], ["N", 0.8333, 0.6667, 0.4003], ["N", 0.8333, 0.1667, 0.4003], ["Ga", 0.0, 0.5, 0.3603], ["Ga", 0.1667, 0.8333, 0.3603], ["Ga", 0.0, 0.0, 0.3603], ["Ga", 0.1667, 0.3333, 0.3603], ["Ga", 0.3333, 0.6667, 0.3603], ["Ga", 0.3333, 0.1667, 0.3603], ["Ga", 0.5, 0.5, 0.3603], ["Ga", 0.6667, 0.8333, 0.3603], ["Ga", 0.5, 0.0, 0.3603], ["Ga", 0.6667, 0.3333, 0.3603], ["Ga", 0.8333, 0.6667, 0.3603], ["Ga", 0.8333, 0.1667, 0.3603], ["N", 0.1667, 0.6667, 0.3473], ["N", 0.3333, 1.0, 0.3473], ["N", 0.1667, 0.1667, 0.3473], ["N", 0.3333, 0.5, 0.3473], ["N", 0.5, 0.8333, 0.3473], ["N", 0.5, 0.3333, 0.3473], ["N", 0.6667, 0.6667, 0.3473], ["N", 0.8333, 1.0, 0.3473], ["N", 0.6667, 0.1667, 0.3473], ["N", 0.8333, 0.5, 0.3473], ["N", 0.0, 0.8333, 0.3473], ["N", 1.0, 0.3333, 0.3473], ["H", 0.3333, 1.0, 0.3265], ["H", 0.1667, 0.1667, 0.3265], ["H", 0.3333, 0.5, 0.3265], ["H", 0.5, 0.8333, 0.3265], ["H", 0.6667, 0.6667, 0.3265], ["H", 0.6667, 0.1667, 0.3265], ["H", 0.8333, 0.5, 0.3265], ["H", 0.0, 0.8333, 0.3265], ["H", 1.0, 0.3333, 0.3265], ["Ga", 0.9951, 0.5011, 0.0052], ["Ga", 0.1671, 0.8345, 0.9969], ["Ga", 0.0085, 0.0191, 0.998], ["Ga", 0.1676, 0.3252, 0.9983], ["Ga", 0.3256, 0.6557, 0.0003], ["Ga", 0.3229, 0.1557, 0.9998], ["Ga", 0.4756, 0.4802, 0.9993], ["Ga", 0.6625, 0.8283, 0.0054], ["Ga", 0.4975, 0.9943, 0.001], ["Ga", 0.6557, 0.3359, 0.9992], ["Ga", 0.8367, 0.6662, 0.9987], ["Ga", 0.83, 0.1643, 0.9979], ["N", 0.1624, 0.6664, 0.0134], ["N", 0.3331, 0.9948, 0.0132], ["N", 0.1678, 0.1684, 0.0151], ["N", 0.325, 0.498, 0.0159], ["N", 0.4956, 0.8273, 0.0139], ["N", 0.4868, 0.3242, 0.0136], ["N", 0.6589, 0.6559, 0.0096], ["N", 0.8306, 0.9973, 0.0124], ["N", 0.6613, 0.1687, 0.0123], ["N", 0.8264, 0.4969, 0.0139], ["N", 0.002, 0.8429, 0.0108], ["N", 0.9976, 0.3327, 0.0112], ["Ga", 0.1674, 0.6682, 0.0531], ["Ga", 0.3331, 0.9996, 0.0526], ["Ga", 0.1674, 0.1674, 0.0536], ["Ga", 0.3321, 0.4997, 0.0539], ["Ga", 0.4979, 0.8326, 0.0538], ["Ga", 0.4974, 0.3313, 0.0529], ["Ga", 0.6653, 0.663, 0.0525], ["Ga", 0.8352, 0.0013, 0.0529], ["Ga", 0.6657, 0.1675, 0.0522], ["Ga", 0.8313, 0.499, 0.0536], ["Ga", 0.002, 0.8364, 0.0514], ["Ga", 0.0008, 0.3324, 0.0525], ["N", 0.0, 0.5, 0.066], ["N", 0.1667, 0.8333, 0.066], ["N", 0.0, 0.0, 0.066], ["N", 0.1667, 0.3333, 0.066], ["N", 0.3333, 0.6667, 0.066], ["N", 0.3333, 0.1667, 0.066], ["N", 0.5, 0.5, 0.066], ["N", 0.6667, 0.8333, 0.066], ["N", 0.5, 0.0, 0.066], ["N", 0.6667, 0.3333, 0.066], ["N", 0.8333, 0.6667, 0.066], ["N", 0.8333, 0.1667, 0.066], ["Ga", 0.0, 0.5, 0.1059], ["Ga", 0.1667, 0.8333, 0.1059], ["Ga", 0.0, 0.0, 0.1059], ["Ga", 0.1667, 0.3333, 0.1059], ["Ga", 0.3333, 0.6667, 0.1059], ["Ga", 0.3333, 0.1667, 0.1059], ["Ga", 0.5, 0.5, 0.1059], ["Ga", 0.6667, 0.8333, 0.1059], ["Ga", 0.5, 0.0, 0.1059], ["Ga", 0.6667, 0.3333, 0.1059], ["Ga", 0.8333, 0.6667, 0.1059], ["Ga", 0.8333, 0.1667, 0.1059], ["N", 0.1667, 0.6667, 0.119], ["N", 0.3333, 1.0, 0.119], ["N", 0.1667, 0.1667, 0.119], ["N", 0.3333, 0.5, 0.119], ["N", 0.5, 0.8333, 0.119], ["N", 0.5, 0.3333, 0.119], ["N", 0.6667, 0.6667, 0.119], ["N", 0.8333, 1.0, 0.119], ["N", 0.6667, 0.1667, 0.119], ["N", 0.8333, 0.5, 0.119], ["N", 0.0, 0.8333, 0.119], ["N", 1.0, 0.3333, 0.119], ["Ga", 0.1667, 0.6667, 0.1589], ["Ga", 0.3333, 1.0, 0.1589], ["Ga", 0.1667, 0.1667, 0.1589], ["Ga", 0.3333, 0.5, 0.1589], ["Ga", 0.5, 0.8333, 0.1589], ["Ga", 0.5, 0.3333, 0.1589], ["Ga", 0.6667, 0.6667, 0.1589], ["Ga", 0.8333, 1.0, 0.1589], ["Ga", 0.6667, 0.1667, 0.1589], ["Ga", 0.8333, 0.5, 0.1589], ["Ga", 0.0, 0.8333, 0.1589], ["Ga", 1.0, 0.3333, 0.1589], ["N", 0.0, 0.5, 0.172], ["N", 0.1667, 0.8333, 0.172], ["N", 0.0, 0.0, 0.172], ["N", 0.1667, 0.3333, 0.172], ["N", 0.3333, 0.6667, 0.172], ["N", 0.3333, 0.1667, 0.172], ["N", 0.5, 0.5, 0.172], ["N", 0.6667, 0.8333, 0.172], ["N", 0.5, 0.0, 0.172], ["N", 0.6667, 0.3333, 0.172], ["N", 0.8333, 0.6667, 0.172], ["N", 0.8333, 0.1667, 0.172], ["Ga", 0.0, 0.5, 0.2119], ["Ga", 0.1667, 0.8333, 0.2119], ["Ga", 0.0, 0.0, 0.2119], ["Ga", 0.1667, 0.3333, 0.2119], ["Ga", 0.3333, 0.6667, 0.2119], ["Ga", 0.3333, 0.1667, 0.2119], ["Ga", 0.5, 0.5, 0.2119], ["Ga", 0.6667, 0.8333, 0.2119], ["Ga", 0.5, 0.0, 0.2119], ["Ga", 0.6667, 0.3333, 0.2119], ["Ga", 0.8333, 0.6667, 0.2119], ["Ga", 0.8333, 0.1667, 0.2119], ["N", 0.1667, 0.6667, 0.2249], ["N", 0.3333, 1.0, 0.2249], ["N", 0.1667, 0.1667, 0.2249], ["N", 0.3333, 0.5, 0.2249], ["N", 0.5, 0.8333, 0.2249], ["N", 0.5, 0.3333, 0.2249], ["N", 0.6667, 0.6667, 0.2249], ["N", 0.8333, 1.0, 0.2249], ["N", 0.6667, 0.1667, 0.2249], ["N", 0.8333, 0.5, 0.2249], ["N", 0.0, 0.8333, 0.2249], ["N", 1.0, 0.3333, 0.2249], ["H", 0.3333, 1.0, 0.2457], ["H", 0.1667, 0.1667, 0.2457], ["H", 0.3333, 0.5, 0.2457], ["H", 0.5, 0.8333, 0.2457], ["H", 0.6667, 0.6667, 0.2457], ["H", 0.6667, 0.1667, 0.2457], ["H", 0.8333, 0.5, 0.2457], ["H", 0.0, 0.8333, 0.2457], ["H", 1.0, 0.3333, 0.2457], ["O", 0.4371, 0.5276, 0.9265], ["O", 0.1383, 0.1525, 0.9256], ["Si", 0.4329, 0.1808, 0.8916], ["O", 0.0292, 0.8055, 0.6968], ["O", 0.5838, 0.9317, 0.727], ["O", 0.7723, 0.8951, 0.892], ["B", 0.2017, 0.374, 0.7649], ["O", 0.3899, 0.5131, 0.8344], ["N", 0.53, 0.3439, 0.9099], ["B", 0.9007, 0.4703, 0.9125], ["O", 0.0168, 0.0044, 0.8382], ["O", 0.145, 0.452, 0.6475], ["Si", 0.7589, 0.2714, 0.681], ["O", 0.3475, 0.4024, 0.8819], ["O", 0.7564, 0.1242, 0.9643], ["O", 0.2002, 0.1181, 0.7966], ["O", 0.6899, 0.3708, 0.6839], ["Si", 0.3289, 0.8642, 0.8881], ["O", 0.2149, 0.6687, 0.8195], ["O", 0.8773, 0.8262, 0.7346], ["O", 0.209, 0.0204, 0.7471], ["Si", 0.9653, 0.842, 0.8423], ["O", 0.3135, 0.0871, 0.9148], ["N", 0.8001, 0.1386, 0.7606], ["Si", 0.8736, 0.7706, 0.7042], ["Si", 0.6447, 0.6355, 0.6208], ["O", 0.4064, 0.3223, 0.655], ["Si", 0.5705, 0.3329, 0.8313], ["O", 0.819, 0.848, 0.6838], ["Si", 0.1355, 0.7479, 0.7007], ["O", 0.6213, 0.6102, 0.8866], ["O", 0.9398, 0.4025, 0.8943], ["N", 0.4467, 0.0352, 0.8805], ["O", 0.9092, 0.1486, 0.9174], ["O", 0.1494, 0.4543, 0.7547], ["Si", 0.0895, 0.4889, 0.6752], ["Si", 0.3406, 0.7895, 0.9493], ["N", 0.6843, 0.1616, 0.6544], ["Si", 0.2373, 0.1597, 0.7648], ["Si", 0.0002, 0.4458, 0.863], ["O", 0.7937, 0.6644, 0.7764], ["O", 0.3045, 0.4314, 0.7844], ["Si", 0.471, 0.0946, 0.8474], ["O", 0.2299, 0.3397, 0.6186], ["O", 0.5505, 0.7222, 0.6965], ["O", 0.6323, 0.6513, 0.6531], ["O", 0.1728, 0.4793, 0.7015], ["O", 0.0982, 0.8239, 0.833], ["Si", 0.6286, 0.3345, 0.9361], ["Si", 0.3059, 0.0344, 0.7204], ["Si", 0.5634, 0.9815, 0.6459], ["O", 0.5759, 0.6072, 0.8], ["N", 0.1739, 0.4957, 0.8587], ["O", 0.0207, 0.1683, 0.9707], ["N", 0.4501, 0.2375, 0.8581], ["O", 0.3208, 0.7099, 0.6093], ["O", 0.2214, 0.8102, 0.9631], ["Si", 0.8341, 0.5063, 0.613], ["Si", 0.4285, 0.4685, 0.8058], ["O", 0.3291, 0.3936, 0.9712], ["O", 0.6516, 0.9061, 0.6557], ["O", 0.28, 0.893, 0.7066], ["Si", 0.0982, 0.138, 0.8185], ["N", 0.6237, 0.2095, 0.8312], ["O", 0.3986, 0.2787, 0.7566], ["Si", 0.936, 0.7231, 0.9365], ["Si", 0.8361, 0.0736, 0.788], ["O", 0.9126, 0.6588, 0.9667], ["N", 0.5093, 0.4818, 0.6088], ["O", 0.6221, 0.3955, 0.966], ["N", 0.2029, 0.8761, 0.6126], ["Si", 0.7753, 0.0438, 0.8964], ["O", 0.8254, 0.7576, 0.8249], ["O", 0.866, 0.2236, 0.6082], ["O", 0.4909, 0.9319, 0.9627], ["N", 0.7533, 0.1109, 0.8691], ["O", 0.9971, 0.1669, 0.7995], ["O", 0.9235, 0.3813, 0.6758], ["Si", 0.5295, 0.7642, 0.727], ["Si", 0.0423, 0.211, 0.9369], ["Si", 0.3044, 0.8214, 0.6275], ["Si", 0.7626, 0.1808, 0.8392], ["O", 0.6552, 0.7721, 0.6069], ["O", 0.5806, 0.4248, 0.7193], ["Si", 0.7265, 0.6229, 0.8071], ["O", 0.4744, 0.1322, 0.7292], ["O", 0.1567, 0.2428, 0.7546], ["O", 0.7919, 0.3904, 0.9298], ["Si", 0.1881, 0.0463, 0.9357], ["N", 0.3114, 0.7692, 0.86], ["O", 0.1145, 0.6479, 0.727], ["O", 0.6189, 0.7307, 0.7485], ["N", 0.796, 0.6306, 0.6111], ["N", 0.9672, 0.6211, 0.9143], ["Si", 0.7193, 0.1928, 0.6208], ["O", 0.0035, 0.5952, 0.8608], ["O", 0.7066, 0.4893, 0.8254], ["O", 0.3536, 0.8052, 0.917], ["N", 0.9141, 0.7737, 0.8748], ["O", 0.1712, 0.8422, 0.8892], ["Si", 0.3095, 0.489, 0.947], ["O", 0.1224, 0.6518, 0.674], ["Si", 0.1964, 0.0247, 0.6223], ["O", 0.1613, 0.2603, 0.6653], ["O", 0.7401, 0.1869, 0.7088], ["O", 0.7951, 0.7214, 0.926], ["Si", 0.2015, 0.5643, 0.7302], ["O", 0.9852, 0.5305, 0.6089], ["Si", 0.6246, 0.0617, 0.9446], ["O", 0.5639, 0.1664, 0.9409], ["Si", 0.2437, 0.8198, 0.8322], ["O", 0.3657, 0.6765, 0.734], ["B", 0.1736, 0.3473, 0.6443], ["O", 0.9047, 0.3387, 0.8396], ["O", 0.204, 0.0509, 0.6552], ["Si", 0.7754, 0.7862, 0.7609], ["N", 0.397, 0.893, 0.6543], ["O", 0.7098, 0.3413, 0.6108], ["B", 0.686, 0.4676, 0.7006], ["Si", 0.7042, 0.0871, 0.7346], ["O", 0.8172, 0.9182, 0.7806], ["O", 0.7822, 0.6037, 0.6995], ["Si", 0.7722, 0.7513, 0.8938], ["O", 0.1797, 0.2618, 0.8404], ["Si", 0.6615, 0.7852, 0.6717], ["O", 0.4604, 0.3405, 0.8097], ["O", 0.056, 0.8878, 0.9356], ["N", 0.5847, 0.0358, 0.6106], ["N", 0.3174, 0.1804, 0.7031], ["Si", 0.4889, 0.4731, 0.9003], ["Si", 0.0186, 0.7073, 0.8838], ["B", 0.2408, 0.6366, 0.8464], ["O", 0.7509, 0.0743, 0.8147], ["O", 0.1448, 0.3847, 0.9379], ["Si", 0.4556, 0.2726, 0.7266], ["N", 0.3404, 0.1745, 0.6088], ["O", 0.6433, 0.9925, 0.9183], ["O", 0.3658, 0.9778, 0.8252], ["N", 0.3335, 0.6414, 0.9617], ["Si", 0.2668, 0.4118, 0.8548], ["Si", 0.2699, 0.1997, 0.6714], ["O", 0.2312, 0.0721, 0.968], ["O", 0.0524, 0.0075, 0.6096], ["Si", 0.3839, 0.332, 0.6225]]}, "definitions": "The barrier for holes is the channel's valence edge less the insulator's, and that for electrons is the insulator's conduction edge less the channel's. By our own rule, the glass's valence edge passes over one filled level for every 20 anions, which in oxides usually puts it 0.2 to 0.7 eV under the highest, and with nitrogen can put it further. Its conduction edge passes over up to as many empty levels that are spread over fewer than ten atoms.", "notes_on_the_results": {"why_null": "Most of this design's stacks have no gap, so charge can cross their interfaces and pin the line-up. The mean barriers are left null, as are those of each stack with no gap."}, "run_times": ["r²SCAN and HSE06 on the channel's crystal (4 atoms): 11 s on 16 vCPUs (Intel Xeon).", "melt, quench and vibrations of the glass with PET-MAD, 6 runs (119 atoms): 2,211 to 2,917 s each on 4 vCPUs (AMD EPYC).", "r²SCAN relaxation of the glass in the DFT code, 6 runs (119 atoms): 170 to 788 s each on 16 vCPUs (Intel Xeon).", "levels of the glass in the DFT code, once with HSE06 and twice with dielectric-dependent PBE0, 6 runs (119 atoms): 222 to 330 s each on 16 vCPUs (AMD EPYC, Intel Xeon).", "melt and quench of the insulator on the channel with PET-MAD, 10 runs (312 atoms): 1,081 to 2,598 s each on 16 vCPUs (AMD EPYC, Intel Xeon).", "r²SCAN relaxation of the stack in the DFT code, 10 runs (402 atoms): 479 to 1,534 s each on 16 vCPUs (AMD EPYC, Intel Xeon)."]}